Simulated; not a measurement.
{"material": "amorphous Zn₅₀Ga₂₇Si₁₇Ge₆ oxide", "nominal_atomic_percent": {"Ga": 11.42, "Ge": 2.54, "O": 57.72, "Si": 7.19, "Zn": 21.14}, "how_its_cells_were_made": "The learned potential PET-MAD-S 1.6 cooled 6 melts of about 98 atoms (starting temperature 2800 to 3300 K) at 61 to 73 K/ps, with its pressure corrected to DFT's, to 45% of their starting temperature, and then to 300 K in a few ps. VASP, in r²SCAN+rVV10 without spin, then relaxed each glass's atoms and volume at 0 K. Springs kept the hot anions from pairing. So fast a quench leaves more disorder than a real glass has, and the composition may really crystallise or unmix.", "cell": "Number 4 of 6. One cell's values scatter about the glass's.", "atoms_in_the_cell": {"Ga": 12, "Ge": 3, "O": 60, "Si": 7, "Zn": 22}, "structure": {"method": "A learned potential's quench, last relaxed in r²SCAN+rVV10 by our DFT code.", "cubic_cell_side_angstrom": 10.949, "positions_angstrom": {"Ga": [[1.79, 7.85, 1.6], [9.9, 7.5, 0.81], [1.41, 3.64, 7.93], [3.17, 7.76, 4.45], [4.57, 1.69, 0.53], [4.07, 9.96, 2.01], [4.38, 1.66, 3.77], [7.94, 9.37, 6.71], [6.94, 5.92, 0.06], [3.56, 2.13, 6.97], [9.7, 10.67, 1.27], [1.29, 6.14, 6.52]], "Ge": [[0.67, 0.45, 6.87], [6.11, 8.24, 4.23], [2.77, 8.78, 7.57]], "O": [[0.66, 7.57, 0.06], [10.67, 6.75, 5.85], [1.86, 8.56, 3.34], [1.03, 9.75, 7.45], [1.45, 2.9, 9.71], [5.4, 6.42, 10.15], [9.67, 4.05, 1.41], [10.25, 9.0, 1.84], [8.95, 1.95, 5.53], [0.26, 10.77, 10.59], [10.14, 6.45, 2.28], [8.35, 7.2, 10.86], [3.0, 9.1, 5.82], [1.75, 1.73, 7.35], [6.7, 5.26, 1.73], [7.96, 2.3, 2.68], [8.23, 10.42, 0.14], [7.06, 2.54, 8.48], [6.09, 1.34, 4.46], [10.22, 0.71, 7.87], [3.61, 0.01, 3.52], [5.45, 7.1, 5.41], [7.0, 7.86, 7.43], [9.35, 9.41, 5.47], [3.52, 4.37, 3.28], [4.11, 3.03, 10.31], [2.78, 5.21, 9.97], [7.81, 4.83, 9.7], [5.02, 2.34, 2.17], [7.7, 2.67, 0.2], [4.61, 8.36, 3.32], [6.62, 9.61, 5.17], [2.73, 6.24, 5.34], [3.52, 2.46, 5.16], [5.62, 5.54, 7.44], [8.64, 4.58, 6.87], [9.52, 2.93, 9.25], [2.21, 3.62, 1.13], [9.98, 1.56, 1.08], [0.84, 4.5, 3.1], [6.5, 4.39, 4.45], [3.3, 3.84, 7.63], [3.13, 9.47, 9.16], [2.45, 6.2, 1.82], [9.28, 4.66, 3.92], [1.04, 4.26, 6.14], [4.37, 7.83, 7.79], [9.23, 8.83, 8.21], [7.57, 7.61, 3.51], [8.83, 10.71, 3.02], [6.19, 9.12, 10.18], [0.39, 5.19, 8.46], [3.35, 0.38, 0.81], [5.9, 0.73, 10.56], [1.76, 7.33, 7.88], [4.62, 0.76, 7.37], [0.6, 0.35, 5.12], [6.0, 10.25, 1.74], [3.22, 8.77, 0.81], [7.32, 0.01, 7.39]], "Si": [[2.63, 3.69, 10.53], [5.59, 7.12, 7.04], [7.96, 3.21, 9.65], [2.27, 4.72, 2.33], [8.81, 2.66, 1.39], [10.27, 4.91, 2.66], [6.63, 10.33, 0.21]], "Zn": [[9.18, 8.78, 3.55], [6.03, 0.86, 8.66], [5.85, 0.25, 6.0], [10.3, 10.06, 9.11], [2.89, 4.29, 5.15], [5.39, 4.22, 2.68], [7.64, 5.66, 3.39], [9.48, 4.96, 8.52], [9.59, 0.39, 4.69], [2.02, 10.27, 4.38], [7.7, 8.2, 9.31], [2.18, 10.3, 10.61], [10.55, 8.41, 6.71], [1.34, 6.45, 9.63], [7.66, 2.85, 4.51], [8.57, 1.7, 7.37], [7.05, 0.53, 2.98], [4.46, 8.16, 10.07], [10.86, 1.8, 10.22], [4.48, 5.09, 8.95], [10.07, 4.8, 5.66], [6.87, 4.68, 6.32]]}}, "density": {"method": "The volume that VASP's r²SCAN+rVV10 gave after the learned potential's quench.", "known_error": "It was 4% from the measured density (root mean square) in 45 oxide glasses and dense films.", "g_per_cm3": 4.62}, "thermal_conductivity": {"method": "Calculated by the harmonic theory of Allen and Feldman, in r²SCAN+rVV10 without spin, by our plane-wave PAW DFT code. That relaxed the cell's atoms again at its volume, to 0.003 eV/Å, and found its force constants by perturbation theory, at 500 eV and Γ. They were interpolated to 4×4×4 wavevectors, with the long-ranged forces of the Born charges. A mode's diffusivity sums its couplings to the others by the heat flux, and we gave that sum's delta function a Gaussian's standard deviation of 1 meV, which is four spacings of the lower half of the modes. The modes have Bose–Einstein statistics, and the structure is frozen at every temperature. Anharmonicity, the long free paths of sound waves, any electrons' heat and a film's interfaces are left out.", "known_error": "It usually reads low, and it failed its check on films. For about 55 bulk oxide glasses at room temperature, it gave a median 0.8 of the measured value, and 0.65 to 1.1 for eight in ten. About a quarter of those were measured as diffusivities, which we multiplied by our own heat capacities. For 19 oxide and nitride films the median was 0.8 too, but that range was 0.5 to 1.6, and it predicted the changes between one laboratory's films no better than assuming none. In–Zn and In–Ga–Zn oxides read 0.45 to 0.75, and no oxide of Hf or Zr could be checked. Other temperatures are nearly unchecked, and the cold values can be much lower still, as Si₃N₄'s was at 100 K.", "at_300_k_w_per_m_k": 0.7, "along_x_y_and_z_at_300_k_w_per_m_k": [0.699, 0.689, 0.711], "by_temperature_w_per_m_k": {"100 K": 0.425, "150 K": 0.544, "200 K": 0.618, "250 K": 0.666, "300 K": 0.7, "400 K": 0.741, "500 K": 0.764, "600 K": 0.778}}, "dielectric_response": {"method": "Perturbation theory in r²SCAN+rVV10 by our DFT code, on a shifted 2×2×2 mesh, with the ions' part from the harmonic modes at Γ. One soft mode can dominate that part in a cell.", "known_error": "These weren't themselves checked against measurements. In 356 oxide cells both constants were a median 2% above those of a method in VASP, whose static constant erred by about 25% against measured oxides. That one was 1.6 to 1.8 times too high for five of nine films with much La or Zr, and only 0.4 to 0.6 of the four highest measured constants, those of Nb₂O₅, SrTa₂O₆, LaLuO₃ and a bismuth borate.", "electronic_dielectric_constant": 3.33, "static_dielectric_constant": 10.2, "mean_born_charges_e": {"Ga": 2.85, "Ge": 3.33, "O": -1.87, "Si": 3.21, "Zn": 2.08}}, "run_times": ["r²SCAN+rVV10 relaxation, perturbation theory with a field and Allen–Feldman sums in our DFT code (104 atoms): 636 s on 16 vCPUs (AMD EPYC)."]}